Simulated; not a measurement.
{"formula": "IrPtGe2", "space_group": "P2_1/m", "property": "electric field gradients and quadrupole couplings", "method": {"name": "r²SCAN", "program": "dft", "known_error": "These runs use's own PAW data, which differ from the ground state's."}, "notes": ["The gradients are for atoms at rest. Vzz is the tensor's principal value of largest size. A coupling is the size of eQVzz/h, for the isotope's tabulated quadrupole moment Q (Stone, IAEA, INDC(NDS)-0833, 2021). A site's number counts its element's sites in the structure's order.", "Spin–orbit coupling is left out, which can move the gradients at and beside Ir and Pt. In our tests it moved some heavy elements' by next to nothing, and Bi's in Bi₂Se₃ by over half.", "We haven't compared a gradient at Pt with measurement, so the known error doesn't cover it."], "caution": "Some of these results are doubtful; see the notes after them.", "structure": {"cell": {"a": 5.542, "b": 3.686, "c": 6.249, "beta": 90.46}, "sites": [["Ir", "2e", 0.0023, 0.25, 0.2013], ["Pt", "2e", 0.5012, 0.25, 0.2956], ["Ge", "2e", 0.2985, 0.25, 0.9137], ["Ge", "2e", 0.8224, 0.25, 0.5816]], "relaxed_in": "r²SCAN", "starting_structure": "a calculated one from the Open Quantum Materials Database"}, "values": {"sites": {"Ir": {"Vzz_1e21_V_per_m2": 12.1, "asymmetry": 0.58, "Vzz_axis": "along b", "isotope": "191Ir", "quadrupole_coupling_size_MHz": 239, "highest_NQR_line_MHz": 126}, "Pt": {"Vzz_1e21_V_per_m2": 14.8, "asymmetry": 0.99}, "Ge1": {"Vzz_1e21_V_per_m2": -7.78, "asymmetry": 0.93, "isotope": "73Ge", "quadrupole_coupling_size_MHz": 36.9, "highest_NQR_line_MHz": 5.69}, "Ge2": {"Vzz_1e21_V_per_m2": 7.69, "asymmetry": 0.95, "isotope": "73Ge", "quadrupole_coupling_size_MHz": 36.4, "highest_NQR_line_MHz": 5.61}}}, "ground_state": {"method": "r²SCAN", "program": "dft", "energy_above_hull_meV_per_atom": 0, "magnetic_order": "none"}, "notes_on_the_results": {"notes": ["By Löwdin's projections in the DFT code, Ir's d orbitals hold 8.11 electrons, and dxy + dx²−y² − (dxz + dyz)/2 − dz² is −0.07, with z along the axis of Vzz. These counts move charge from anions to cations, so they compare only between sites with like neighbours, and to about 0.03 electron. A positive imbalance makes Vzz more positive, but uneven p orbitals, which aren't counted, often outweigh it.", "The gradient at Pt is what is left of large parts that cancel.", "The gradient at Ir is less sure than the known error says.", "At Pt, Ge1 and Ge2, a coarser mesh of k-points may change the gradient by up to a quarter, or by 0.04 × 10²¹ V/m² where it is small.", "Where the asymmetry is near 1, Vzz's sign and axis say little."]}, "run_times": {"this_property": ["r²SCAN single point with electric field gradients (8 atoms, 3,080 k-points): 35 s on 16 vCPUs (Intel Xeon).", "r²SCAN single point with electric field gradients on a coarser k-mesh as a check (8 atoms, 1,344 k-points): 41 s on 4 vCPUs (Intel Xeon).", "r²SCAN single point (8 atoms, 700 k-points): 14 s on 16 vCPUs (AMD EPYC).", "Together these used 16 vCPU-minutes."]}}